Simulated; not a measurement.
{"formula": "Sr2PtRuO6", "space_group": "C2/m", "property": "magnetocrystalline anisotropy and orbital moments", "method": {"name": "r²SCAN with spin–orbit coupling, by second variation with a local stand-in for r²SCAN's exchange–correlation kernel in the spins' response", "program": "dft", "known_error": "On 20 ferromagnetic metals in our tests, given their measured structures and orders, it had the measured easy direction for 15 and the anisotropy constant within a factor of two for 10, but another order can reverse its sign."}, "notes": ["These values belong to the calculated collinear order, which may well not be the real one, and another order would have others.", "The finest k-mesh has 2,352 points, with 84 empty bands and a smearing of 0.1 eV.", "An element's sites are numbered as they come in the structure.", "The remaining notes are on the crystal's structure and ground state.", "Without a U, r²SCAN can turn an insulating oxide or halide with moments into a metal.", "The magnetic orders were compared without spin–orbit coupling, which is strong on Ru, and can change which is lowest.", "r²SCAN can give a metal moments that are too large, or that the real one lacks, and can choose the wrong order."], "caution": "The crystal's structure or ground state is in some doubt; see the notes after the results.", "structure": {"cell": {"a": 10.792, "b": 5.365, "c": 4.941, "beta": 108.81}, "sites": [["Sr", "4i", 0.2308, 0, 0.7129], ["Pt", "2a", 0, 0, 0], ["Ru", "2d", 0, 0.5, 0.5], ["O", "4i", 0.3267, 0, 0.2339], ["O", "8j", 0.0708, 0.2475, 0.2984]], "relaxed_in": "r²SCAN", "starting_structure": "a calculated one from the Alexandria database"}, "values": {"anisotropy_constant_MJ_per_m3": null}, "ground_state": {"method": "r²SCAN", "program": "dft", "energy_above_hull_meV_per_atom": 57, "magnetic_order": "ferrimagnetic", "kind_of_order_is_decided_in_this_method": false}, "notes_on_the_results": {"notes": ["None of the figures below is given as a value, since it is an oxide or a halide that comes out as a metal, which is often false and then spoils the anisotropy.", "Spin–orbit coupling is added to the collinear state by second variation. In r²SCAN the spin moments within atomic spheres are Pt −0.29, Ru 1.37, O1 0.25 μB. The net spin moment gives μ₀M = 0.17 T.", "The easiest direction comes out as [0.03 0 1]. Spins along [1 0 0.57] cost 6.04 meV per magnetic atom more, and along b, the hardest, 6.90. The barrier between the first two is K = 7.15 MJ/m³, to within about 0.24 from the k-points and their smearing.", "Orbital moments within atomic spheres, in second variation, with the spins along [0.03 0 1] and then along [1 0 0.57], and positive where parallel to the atom's spin: Pt 0.093 and −0.007; Ru −0.032 and −0.013; O1 0.004 and −0.001; O2 0.012 and 0.009 μB.", "The remaining notes are on the crystal's structure and ground state.", "The magnetic order is undecided, since the lowest states are too close to rank with confidence."]}, "run_times": {"this_property": ["r²SCAN single point with force-theorem magnetic anisotropy, 2 runs (10 atoms, 294 k-points, spin-polarised): 37 s and 2.0 min (2,352-point k-mesh for the non-self-consistent bands) on 16 vCPUs (AMD EPYC).", "pymatgen, Ewald sums of magnetic dipoles: 1 s on 4 vCPUs (Intel Xeon).", "Together these used 42 vCPU-minutes."]}}